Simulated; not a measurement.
{"material": "monolayer phosphorene on TiS₂", "family": "contacts to monolayer semiconductors", "design": {"channel": "phosphorene", "contact": "TiS2", "face": null}, "system": "monolayer phosphorene on TiS₂", "channel": "phosphorene", "contact": "TiS₂", "contact_structure": "1T", "contact_face": "(0001)", "method": "One unstrained sheet on a slab of the contact, relaxed in r²SCAN+rVV10 by our DFT code, with 0.1 eV of Gaussian smearing, from a structure that the learned potential PET-MAD had chosen and relaxed. The free sheet's HSE06 band edges, with spin–orbit shifts from r²SCAN in VASP, are placed by the electrostatic potential at the sheet's innermost atoms. The values are the cells' weighted mean.", "check_against_measurements": {"summary": "Against published spectra of 18 monolayers on clean conductors (such as those of Bruix et al.), hole barriers were 0.20 eV off (root mean square, and 0.64 at worst), and the change from one channel to another 0.13 eV off, while three monolayer transistors' electron barriers (Xing et al. and Liu et al.) were 0.16 to 0.63 eV under the calculated ones. The change from one contact to another is much less sure: in those spectra it was 0.23 eV off, no better than predicting no change (0.20), and in devices, mostly of thicker flakes that were calculated as one sheet, it was 0.34 eV off against 0.42, a gain that rests on one laboratory's series, with only 5 of 14 large calculated changes measured at half their size or more. One more measured contact gave no result, as its relaxation didn't settle. A later comparison, with one spectrum each of MoSSe, WSSe, PtTe₂, phosphorene, arsenene and PbI₂ (such as that of Sakano et al.), was worse: their hole barriers were 0.38 eV off (0.73 for phosphorene), and a change of channel 0.41 eV, against 0.73 for predicting none. Beyond those, only the dichalcogenides of Mo and W, PtSe₂, InSe and GaSe were compared. The other properties, the metallic compounds and most of the other contacts weren't.", "properties": {"electron barrier": {"bar": "missed, with an error of 0.23 eV in a change of contact in spectra, against 0.20 for predicting no change, though it met the bar in devices and, over all the spectra, for a change of channel", "least_change_taken_as_resolved": "0.45 eV"}, "hole barrier": {"bar": "missed, with an error of 0.23 eV in a change of contact in spectra, against 0.20 for predicting no change, though it met the bar in devices and, over all the spectra, for a change of channel", "least_change_taken_as_resolved": "0.45 eV"}}, "failed": {"a barrier's change between two contacts, against spectra": "an error in a change of 0.23 eV, against a bar of 0.40 and 0.20 for predicting no change, though it beat that against devices"}}, "limits": "This is an ideal, clean and static contact to an undoped sheet, unlike a metal that is evaporated straight onto one. The free sheet's edges are moved rigidly, which leaves out the contact's screening of the gap and the mixing of their states. Barriers read from transistors can be far lower. Only pure Fe, Co and Ni have spin, and no charge density wave is looked for, though a contact's free top layer can relax into one. The sheet can shift one thin slab's work function by up to about 0.3 eV.", "definitions": "The electron barrier is the sheet's conduction edge less the Fermi level, and the hole barrier the Fermi level less its valence edge. The spacing is between the two facing planes of atoms. The work of separation parts the two without letting either relax.", "free_sheet": {"structure": "black phosphorus", "lattice_A": [3.287, 4.587], "ionisation_energy_eV": 5.432, "electron_affinity_eV": 3.915}, "values": {"electron_barrier_eV": 1.295, "hole_barrier_eV": 0.222, "work_function_of_slab_underside_eV": 5.886, "vacuum_level_change_on_adding_sheet_eV": -0.649, "rigid_work_of_separation_J_per_m2": 0.323, "spacing_between_outer_planes_A": 3.254}, "cells": [{"contact_thickness": "2 layers", "contact_strains": [0.0353, -0.0363], "area_A2": 60.3, "weight": 1, "values": {"electron_barrier_eV": 1.295, "hole_barrier_eV": 0.222, "work_function_of_slab_underside_eV": 5.886, "vacuum_level_change_on_adding_sheet_eV": -0.649, "rigid_work_of_separation_J_per_m2": 0.323, "spacing_between_outer_planes_A": 3.254}, "largest_force_eV_per_A": 0.036, "structure_from_learned_potential": {"cell_A": [[3.287, 0.0, 0.0], [0.0, 18.346, 0.0], [0.0, 0.0, 28.31]], "symbols": ["P", "P", "P", "P", "P", "P", "P", "P", "P", "P", "P", "P", "P", "P", "P", "P", "S", "S", "S", "S", "S", "S", "Ti", "Ti", "Ti", "Ti", "Ti", "Ti", "S", "S", "S", "S", "S", "S", "S", "S", "S", "S", "S", "S", "Ti", "Ti", "Ti", "Ti", "Ti", "Ti", "S", "S", "S", "S", "S", "S"], "positions_A": [[3.24, 10.084, 20.98], [4.883, 11.545, 20.966], [4.886, 12.378, 18.89], [3.243, 13.851, 18.906], [3.242, 14.623, 21.006], [4.884, 16.08, 21.081], [4.882, 17.051, 19.067], [3.239, 18.51, 19.195], [3.234, 19.241, 21.31], [4.877, 20.712, 21.301], [4.875, 21.446, 19.187], [3.232, 22.908, 19.072], [3.232, 23.879, 21.086], [4.876, 25.334, 21.002], [4.879, 26.118, 18.906], [3.237, 27.591, 18.909], [1.613, 15.432, 15.719], [-0.032, 12.384, 15.694], [1.612, 9.34, 15.705], [-0.028, 6.287, 15.739], [1.616, 3.224, 15.753], [-0.029, 0.152, 15.75], [3.266, 14.419, 14.284], [1.623, 11.357, 14.268], [3.271, 8.287, 14.297], [1.626, 5.242, 14.324], [3.27, 2.184, 14.332], [1.624, 17.466, 14.326], [1.613, 13.368, 12.876], [3.256, 10.294, 12.878], [1.614, 7.233, 12.897], [3.259, 4.185, 12.924], [1.616, 1.137, 12.928], [3.258, 16.438, 12.904], [1.643, 15.288, 9.829], [0.0, 12.231, 9.829], [1.643, 9.173, 9.829], [0.0, 6.115, 9.829], [1.643, 3.058, 9.829], [0.0, 0.0, 9.829], [3.287, 14.269, 8.416], [1.643, 11.212, 8.416], [3.287, 8.154, 8.416], [1.643, 5.096, 8.416], [3.287, 2.038, 8.416], [1.643, 17.327, 8.416], [1.643, 13.25, 7.0], [3.287, 10.192, 7.0], [1.643, 7.135, 7.0], [3.287, 4.077, 7.0], [1.643, 1.019, 7.0], [3.287, 16.308, 7.0]]}, "structure_after_dft": {"cell_A": [[3.287, 0.0, 0.0], [0.0, 18.346, 0.0], [0.0, 0.0, 28.31]], "symbols": ["P", "P", "P", "P", "P", "P", "P", "P", "P", "P", "P", "P", "P", "P", "P", "P", "S", "S", "S", "S", "S", "S", "Ti", "Ti", "Ti", "Ti", "Ti", "Ti", "S", "S", "S", "S", "S", "S", "S", "S", "S", "S", "S", "S", "Ti", "Ti", "Ti", "Ti", "Ti", "Ti", "S", "S", "S", "S", "S", "S"], "positions_A": [[3.247, 10.07, 20.899], [4.89, 11.535, 20.925], [4.89, 12.412, 18.851], [3.246, 13.889, 18.897], [3.245, 14.636, 21.021], [4.889, 16.102, 21.087], [4.887, 17.031, 19.035], [3.244, 18.498, 19.116], [3.243, 19.268, 21.233], [4.887, 20.743, 21.214], [4.887, 21.452, 19.077], [3.244, 22.919, 18.955], [3.245, 23.887, 20.987], [4.889, 25.35, 20.914], [4.891, 26.128, 18.799], [3.248, 27.611, 18.796], [1.616, 15.388, 15.699], [0.011, 12.331, 15.668], [1.616, 9.288, 15.657], [0.012, 6.252, 15.692], [1.62, 3.184, 15.702], [0.014, 0.114, 15.705], [3.348, 14.363, 14.267], [1.563, 11.304, 14.238], [3.338, 8.242, 14.243], [1.563, 5.2, 14.283], [3.35, 2.141, 14.281], [1.568, 17.416, 14.292], [1.618, 13.318, 12.851], [3.294, 10.251, 12.837], [1.618, 7.182, 12.844], [3.299, 4.139, 12.878], [1.622, 1.08, 12.885], [3.302, 16.374, 12.875], [1.643, 15.288, 9.928], [0.0, 12.231, 9.928], [1.643, 9.173, 9.928], [0.0, 6.115, 9.928], [1.643, 3.058, 9.928], [0.0, 0.0, 9.928], [3.287, 14.269, 8.519], [1.643, 11.212, 8.519], [3.287, 8.154, 8.519], [1.643, 5.096, 8.519], [3.287, 2.038, 8.519], [1.643, 17.327, 8.519], [1.643, 13.25, 7.108], [3.287, 10.192, 7.108], [1.643, 7.135, 7.108], [3.287, 4.077, 7.108], [1.643, 1.019, 7.108], [3.287, 16.308, 7.108]]}}], "notes_on_the_results": {"notes": ["the contact's top layer has distorted, by up to 0.08 Å, as in a charge density wave that fits this cell or by the sheet's pull, while the slab's bottom was held flat, so the barriers and the step in the vacuum level include any change that this makes in the contact", "in the slab's own method the sheet's valence edge lies at +0.02 eV from the Fermi level, so with 0.1 eV of smearing holes enter that band and hold the Fermi level there; the hole barrier uses HSE06's edge with its spin–orbit shift, which lies at −0.24 eV from that one"]}, "run_times": ["starting structure from the learned potential PET-MAD (52 atoms): 35 s on 16 vCPUs (AMD EPYC).", "r²SCAN+rVV10 relaxation in our DFT code (52 atoms): 645 s on 16 vCPUs (Intel Xeon).", "r²SCAN+rVV10 single point in our DFT code (52 atoms): 97 s on 16 vCPUs (AMD EPYC).", "r²SCAN+rVV10 single points on the whole and its two parts in our DFT code (52 atoms): 139 s on 16 vCPUs (Intel Xeon)."]}